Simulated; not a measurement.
{"material": "amorphous Nb₀.₈Y₀.₂O₂.₃ on Ga₂AsSb", "family": "amorphous insulators on silicon, germanium and other cubic channels", "design": {"channel": "Ga2AsSb", "host": "Nb", "guest": "Y", "share": 0.2, "nitrogen": 0}, "what": "one periodic stack of amorphous Nb₀.₈Y₀.₂O₂.₃ and Ga₂AsSb(001), with two interfaces", "formula": "Ga48Nb32Y8As20O104Sb20", "method": "A stack is periodic, with two abrupt interfaces on Ga₂AsSb(001), and has no native oxide, interlayer, hydrogen or fixed charge. Both of the channel's faces end in Ga. The insulator has just enough extra anions to take the electrons of the faces' cut bonds. The channel is an unstrained, ordered cell of eight atoms, and not a random alloy. The insulator was melted and quenched between the faces by the learned potential PET-MAD, with every mass set to 25 u, under restraints that keep the channel whole, its back bonds free of anions, the anions apart and the film unpolarised. Then r²SCAN relaxed it for up to about eight steps at one k-point, with the channel's inner planes held, and lined up the two sides by the potentials at their atoms. The insulator's edges are medians over 6 cells of the glass alone, which PET-MAD quenched and r²SCAN relaxed. They are from PBE0 with 1/ε∞ of exact exchange, in one snapshot of PET-MAD's zero-point and 300 K vibrations. The channel's edges are HSE06's at r²SCAN's lattice, with the valence edge raised as spin–orbit coupling raises r²SCAN's. The code is our DFT code, but for the channel's lattice and spin–orbit shift and the glass's ε∞, which are VASP's.", "check_against_measurements": {"summary": "This method failed its check, against internal photoemission from one group on 12 channels and photoemission from seven groups on silicon. Between channels, a change in the insulator's conduction edge over the channel's valence edge was 0.68 eV off (root mean square), where 0.5 was allowed and predicting no change gives 0.70. A change of insulator was 0.69 eV off for electrons, against 0.64, and 0.87 for holes, against 0.92. Without silica, both were about twice as far off as predicting no change. Against internal photoemission, the conduction edges of insulators other than silica lay 0.5 eV too low on silicon, on average, and 0.5 eV too high on germanium. Barriers for holes were 0.7 eV too high on average, and Al₂O₃'s and HfO₂'s on silicon 0.9 to 2.3 eV too high. Nine of the alloy channels weren't compared, SiGe among them. The channel's gap, which the barrier for electrons subtracts, is unchecked, as are the density, the permittivity and the bonds.", "properties": {}}, "caveats": ["The potential feels no long-range field, and it sets where the ions near the interface end up, and so the interface's dipole. Melting eight pairs again in r²SCAN moved their mean barriers by up to 0.7 eV, and the standard errors leave that out.", "A stack has a gap if r²SCAN gives it over 0.3 eV at its one k-point. The others are averaged in, and the mean is unsound if they are the majority.", "By our own rule, a cell is partly crystallised if its cations' strongest Bragg peak is over half a perfect crystal's. Glassy ones have 0.15 to 0.4 of it, and some lie between.", "The hybrid's gaps of these glasses can miss those of real films by about 2 eV either way. Silica's is 9.9 eV against a measured 8.9 (Afanas'ev and Stesmans, 2000)."], "this_stack": {"electron_barrier_ev": 1.191, "hole_barrier_ev": 3.707, "r2scan_gap_at_one_k_point_ev": 1.181}, "mean_of_all_stacks": {"electron_barrier_ev": 1.167, "hole_barrier_ev": 3.73, "percent_with_a_gap": 100.0}, "partly_crystallised": false, "strongest_bragg_peak_of_the_cations": 0.338, "mean_atom_of_the_channel_faces": {"bonds_to_insulator_anions": 2.0, "bonds_to_insulator_cations": 0.062, "bonds_along_the_face": 0.0, "share_with_under_four_bonds": 0.062}, "largest_force_left_ev_angstrom": 0.407, "quench_ps": 13.8, "structure_from_learned_potential": {"lattice_angstrom": [[11.814, 0.0, 0.0], [0.0, 11.814, 0.0], [0.0, 0.0, 36.642]], "sites_fractional": [["Ga", 0.9927, 0.9614, 0.3974], ["Ga", 0.2917, 0.2993, 0.3907], ["Ga", 0.0288, 0.5258, 0.4027], ["Ga", 0.2305, 0.7354, 0.397], ["Ga", 0.5294, 0.0024, 0.411], ["Ga", 0.7126, 0.2231, 0.4056], ["Ga", 0.4988, 0.4637, 0.405], ["Ga", 0.7794, 0.7845, 0.401], ["As", 0.13, 0.3881, 0.3617], ["Sb", 0.3758, 0.1102, 0.3673], ["As", 0.126, 0.8663, 0.3565], ["Sb", 0.3901, 0.6221, 0.3653], ["As", 0.6238, 0.3621, 0.3625], ["Sb", 0.8794, 0.1272, 0.3669], ["As", 0.6331, 0.8838, 0.3639], ["Sb", 0.8696, 0.6188, 0.3633], ["Ga", 0.0111, 0.2513, 0.324], ["Ga", 0.2407, 0.0016, 0.3219], ["Ga", 0.0027, 0.7417, 0.3212], ["Ga", 0.2491, 0.5096, 0.3219], ["Ga", 0.5032, 0.2406, 0.3234], ["Ga", 0.746, 0.0073, 0.3231], ["Ga", 0.5152, 0.7548, 0.3241], ["Ga", 0.7366, 0.4948, 0.323], ["As", 0.125, 0.125, 0.2821], ["Sb", 0.375, 0.375, 0.2821], ["As", 0.125, 0.625, 0.2821], ["Sb", 0.375, 0.875, 0.2821], ["As", 0.625, 0.125, 0.2821], ["Sb", 0.875, 0.375, 0.2821], ["As", 0.625, 0.625, 0.2821], ["Sb", 0.875, 0.875, 0.2821], ["Ga", 0.0087, 0.0, 0.2418], ["Ga", 0.2413, 0.25, 0.2418], ["Ga", 0.0087, 0.5, 0.2418], ["Ga", 0.2413, 0.75, 0.2418], ["Ga", 0.5087, 0.0, 0.2418], ["Ga", 0.7413, 0.25, 0.2418], ["Ga", 0.5087, 0.5, 0.2418], ["Ga", 0.7413, 0.75, 0.2418], ["As", 0.125, 0.375, 0.2015], ["Sb", 0.375, 0.125, 0.2015], ["As", 0.125, 0.875, 0.2015], ["Sb", 0.375, 0.625, 0.2015], ["As", 0.625, 0.375, 0.2015], ["Sb", 0.875, 0.125, 0.2015], ["As", 0.625, 0.875, 0.2015], ["Sb", 0.875, 0.625, 0.2015], ["Ga", 0.0087, 0.25, 0.1612], ["Ga", 0.2413, 0.0, 0.1612], ["Ga", 0.0087, 0.75, 0.1612], ["Ga", 0.2413, 0.5, 0.1612], ["Ga", 0.5087, 0.25, 0.1612], ["Ga", 0.7413, 0.0, 0.1612], ["Ga", 0.5087, 0.75, 0.1612], ["Ga", 0.7413, 0.5, 0.1612], ["As", 0.125, 0.125, 0.1209], ["Sb", 0.375, 0.375, 0.1209], ["As", 0.125, 0.625, 0.1209], ["Sb", 0.375, 0.875, 0.1209], ["As", 0.625, 0.125, 0.1209], ["Sb", 0.875, 0.375, 0.1209], ["As", 0.625, 0.625, 0.1209], ["Sb", 0.875, 0.875, 0.1209], ["Ga", 0.0065, 0.001, 0.0796], ["Ga", 0.2481, 0.2477, 0.0786], ["Ga", 0.0057, 0.4993, 0.0779], ["Ga", 0.243, 0.7523, 0.0795], ["Ga", 0.5012, 0.0087, 0.0789], ["Ga", 0.7471, 0.2457, 0.0818], ["Ga", 0.5121, 0.4998, 0.0814], ["Ga", 0.7449, 0.7483, 0.0799], ["As", 0.1354, 0.3782, 0.0378], ["Sb", 0.3601, 0.1147, 0.0349], ["As", 0.1249, 0.8848, 0.0382], ["Sb", 0.3801, 0.6269, 0.0407], ["As", 0.641, 0.3809, 0.0452], ["Sb", 0.8812, 0.1309, 0.0373], ["As", 0.6327, 0.8875, 0.0409], ["Sb", 0.8815, 0.6364, 0.0378], ["Ga", 0.0286, 0.2466, 0.9971], ["Ga", 0.1649, 0.0048, 0.9816], ["Ga", 0.0503, 0.7489, 0.9925], ["Ga", 0.2278, 0.5296, 0.9971], ["Ga", 0.5194, 0.2498, 0.0135], ["Ga", 0.7266, 0.0277, 0.9974], ["Ga", 0.4982, 0.7785, 0.0051], ["Ga", 0.7271, 0.5252, 0.0], ["Nb", 0.4771, 0.488, 0.955], ["O", 0.4598, 0.9257, 0.4493], ["O", 0.892, 0.4642, 0.5074], ["O", 0.1789, 0.3758, 0.7961], ["O", 0.716, 0.9493, 0.5444], ["O", 0.4075, 0.0524, 0.8639], ["O", 0.4539, 0.5185, 0.8512], ["O", 0.2775, 0.7739, 0.7335], ["Nb", 0.3875, 0.2022, 0.8781], ["O", 0.6726, 0.1506, 0.8049], ["O", 0.4861, 0.7316, 0.8454], ["Y", 0.0397, 0.6025, 0.8605], ["O", 0.2574, 0.8161, 0.4395], ["Nb", 0.7233, 0.2426, 0.8418], ["O", 0.1324, 0.6304, 0.9779], ["O", 0.9364, 0.5276, 0.9039], ["O", 0.4024, 0.8365, 0.9008], ["Nb", 0.6085, 0.4791, 0.8686], ["Nb", 0.2976, 0.4397, 0.8206], ["Nb", 0.5763, 0.7874, 0.7216], ["O", 0.4696, 0.7254, 0.7696], ["O", 0.2801, 0.0218, 0.9473], ["O", 0.6636, 0.8415, 0.6817], ["O", 0.4603, 0.0303, 0.5771], ["Nb", 0.4075, 0.9329, 0.9447], ["Nb", 0.8833, 0.3891, 0.651], ["O", 0.5794, 0.569, 0.9846], ["O", 0.8759, 0.9819, 0.6773], ["O", 0.9679, 0.5201, 0.6364], ["O", 0.32, 0.5036, 0.956], ["O", 0.1685, 0.0691, 0.5102], ["Nb", 0.0529, 0.0788, 0.4816], ["Nb", 0.3701, 0.8325, 0.4789], ["Nb", 0.2854, 0.7695, 0.785], ["O", 0.2175, 0.5066, 0.86], ["O", 0.0549, 0.9712, 0.7306], ["O", 0.9483, 0.2787, 0.8973], ["O", 0.7228, 0.1346, 0.8811], ["O", 0.4678, 0.6287, 0.9177], ["O", 0.4421, 0.9232, 0.7105], ["O", 0.5472, 0.8345, 0.5807], ["O", 0.0142, 0.2335, 0.4681], ["O", 0.6032, 0.8855, 0.8784], ["Nb", 0.6187, 0.6455, 0.4719], ["Y", 0.0815, 0.1376, 0.8984], ["O", 0.3802, 0.8747, 0.9912], ["Nb", 0.5773, 0.7482, 0.9078], ["Y", 0.8333, 0.6138, 0.7161], ["Nb", 0.9347, 0.675, 0.6176], ["O", 0.3022, 0.6367, 0.813], ["O", 0.8365, 0.264, 0.5204], ["O", 0.9691, 0.4428, 0.4401], ["O", 0.6977, 0.9799, 0.6229], ["Nb", 0.4971, 0.6081, 0.8038], ["O", 0.416, 0.4836, 0.7842], ["Nb", 0.6217, 0.0025, 0.5791], ["Nb", 0.8987, 0.3419, 0.472], ["O", 0.11, 0.6516, 0.4191], ["Nb", 0.1484, 0.7346, 0.551], ["O", 0.5222, 0.0338, 0.9395], ["O", 0.1025, 0.8701, 0.9544], ["O", 0.9916, 0.4525, 0.8242], ["O", 0.5808, 0.5198, 0.4444], ["O", 0.2904, 0.7564, 0.5739], ["O", 0.4538, 0.7174, 0.6888], ["O", 0.3748, 0.8977, 0.5239], ["Nb", 0.1044, 0.8263, 0.7264], ["Y", 0.3303, 0.6582, 0.8787], ["O", 0.0832, 0.1334, 0.9657], ["O", 0.7651, 0.4202, 0.8622], ["O", 0.3344, 0.8843, 0.8157], ["O", 0.4735, 0.71, 0.484], ["O", 0.555, 0.9662, 0.8108], ["Y", 0.9467, 0.1147, 0.7182], ["O", 0.3592, 0.3027, 0.8386], ["Nb", 0.3519, 0.8358, 0.6828], ["O", 0.0578, 0.8562, 0.5473], ["O", 0.9536, 0.3529, 0.9678], ["O", 0.1688, 0.9699, 0.8843], ["Y", 0.7868, 0.945, 0.8881], ["O", 0.1605, 0.7334, 0.8817], ["Nb", 0.402, 0.8781, 0.581], ["O", 0.7857, 0.5268, 0.9514], ["O", 0.6629, 0.6624, 0.7287], ["O", 0.2566, 0.2137, 0.9017], ["Y", 0.0673, 0.7883, 0.46], ["Nb", 0.8468, 0.6641, 0.9247], ["Nb", 0.8951, 0.6098, 0.5244], ["O", 0.7929, 0.4618, 0.6826], ["O", 0.3694, 0.8833, 0.6323], ["O", 0.5561, 0.4298, 0.9127], ["O", 0.6555, 0.8828, 0.7555], ["O", 0.854, 0.2918, 0.8139], ["O", 0.5139, 0.2218, 0.9085], ["O", 0.9247, 0.7204, 0.4911], ["Nb", 0.7937, 0.8814, 0.6531], ["Y", 0.8998, 0.9461, 0.5572], ["O", 0.7387, 0.7861, 0.9217], ["O", 0.7201, 0.617, 0.5085], ["O", 0.6741, 0.6188, 0.8881], ["O", 0.6206, 0.1169, 0.4238], ["O", 0.9425, 0.7508, 0.8897], ["O", 0.9113, 0.8454, 0.4189], ["Nb", 0.027, 0.292, 0.8057], ["O", 0.0533, 0.6053, 0.5393], ["O", 0.9199, 0.7254, 0.9625], ["O", 0.6439, 0.5506, 0.8134], ["O", 0.7766, 0.3014, 0.4445], ["O", 0.7448, 0.0327, 0.9451], ["O", 0.5887, 0.323, 0.845], ["O", 0.6914, 0.7395, 0.4405], ["O", 0.7372, 0.2938, 0.9339], ["O", 0.0769, 0.7111, 0.6055], ["O", 0.8501, 0.7182, 0.6621], ["O", 0.1823, 0.8426, 0.6806], ["Nb", 0.469, 0.9104, 0.8457], ["O", 0.6616, 0.1636, 0.5718], ["O", 0.9418, 0.267, 0.6749], ["O", 0.9617, 0.982, 0.8996], ["O", 0.9325, 0.0089, 0.5026], ["O", 0.9893, 0.7246, 0.7214], ["O", 0.3788, 0.3799, 0.4201], ["O", 0.9025, 0.1167, 0.5794], ["O", 0.8144, 0.0597, 0.7536], ["Nb", 0.6451, 0.1614, 0.9342], ["O", 0.0796, 0.9789, 0.4405], ["Nb", 0.8054, 0.2286, 0.568], ["O", 0.4821, 0.3471, 0.9757], ["O", 0.5478, 0.7999, 0.9553], ["Nb", 0.8358, 0.4977, 0.8137], ["Nb", 0.8765, 0.3811, 0.9259], ["O", 0.0748, 0.19, 0.8386], ["O", 0.7948, 0.9453, 0.8261], ["O", 0.8387, 0.5033, 0.7643], ["O", 0.8779, 0.6348, 0.8286], ["O", 0.1317, 0.7929, 0.782], ["O", 0.8524, 0.6372, 0.5748], ["O", 0.8788, 0.8407, 0.6082], ["Nb", 0.717, 0.9976, 0.787], ["O", 0.6312, 0.1618, 0.9874], ["Nb", 0.0782, 0.8635, 0.903], ["O", 0.0157, 0.2302, 0.7607], ["O", 0.2082, 0.7511, 0.5026], ["O", 0.8175, 0.3448, 0.6045]]}, "structure_after_r2scan": {"lattice_angstrom": [[11.814, 0.0, 0.0], [0.0, 11.814, 0.0], [0.0, 0.0, 36.642]], "sites_fractional": [["Ga", 0.9828, 0.9623, 0.394], ["Ga", 0.2852, 0.2995, 0.3916], ["Ga", 0.0294, 0.5219, 0.4043], ["Ga", 0.214, 0.7377, 0.4021], ["Ga", 0.5272, 0.0182, 0.409], ["Ga", 0.7156, 0.2275, 0.4042], ["Ga", 0.4886, 0.4669, 0.4053], ["Ga", 0.7749, 0.7864, 0.4014], ["As", 0.1293, 0.3908, 0.3609], ["Sb", 0.3708, 0.1139, 0.3665], ["As", 0.1204, 0.8622, 0.3568], ["Sb", 0.3808, 0.6301, 0.3686], ["As", 0.6195, 0.3665, 0.3633], ["Sb", 0.8747, 0.1295, 0.3644], ["As", 0.6299, 0.8868, 0.3646], ["Sb", 0.8671, 0.6171, 0.3656], ["Ga", 0.0114, 0.252, 0.3231], ["Ga", 0.2382, 0.9984, 0.322], ["Ga", 0.9988, 0.7366, 0.3212], ["Ga", 0.2512, 0.5126, 0.3222], ["Ga", 0.5031, 0.2419, 0.3233], ["Ga", 0.7433, 0.006, 0.3223], ["Ga", 0.5124, 0.7541, 0.3247], ["Ga", 0.7358, 0.4951, 0.3233], ["As", 0.125, 0.125, 0.2821], ["Sb", 0.375, 0.375, 0.2821], ["As", 0.125, 0.625, 0.2821], ["Sb", 0.375, 0.875, 0.2821], ["As", 0.625, 0.125, 0.2821], ["Sb", 0.875, 0.375, 0.2821], ["As", 0.625, 0.625, 0.2821], ["Sb", 0.875, 0.875, 0.2821], ["Ga", 0.0087, 0.0, 0.2418], ["Ga", 0.2413, 0.25, 0.2418], ["Ga", 0.0087, 0.5, 0.2418], ["Ga", 0.2413, 0.75, 0.2418], ["Ga", 0.5087, 0.0, 0.2418], ["Ga", 0.7413, 0.25, 0.2418], ["Ga", 0.5087, 0.5, 0.2418], ["Ga", 0.7413, 0.75, 0.2418], ["As", 0.125, 0.375, 0.2015], ["Sb", 0.375, 0.125, 0.2015], ["As", 0.125, 0.875, 0.2015], ["Sb", 0.375, 0.625, 0.2015], ["As", 0.625, 0.375, 0.2015], ["Sb", 0.875, 0.125, 0.2015], ["As", 0.625, 0.875, 0.2015], ["Sb", 0.875, 0.625, 0.2015], ["Ga", 0.0087, 0.25, 0.1612], ["Ga", 0.2413, 0.0, 0.1612], ["Ga", 0.0087, 0.75, 0.1612], ["Ga", 0.2413, 0.5, 0.1612], ["Ga", 0.5087, 0.25, 0.1612], ["Ga", 0.7413, 0.0, 0.1612], ["Ga", 0.5087, 0.75, 0.1612], ["Ga", 0.7413, 0.5, 0.1612], ["As", 0.125, 0.125, 0.1209], ["Sb", 0.375, 0.375, 0.1209], ["As", 0.125, 0.625, 0.1209], ["Sb", 0.375, 0.875, 0.1209], ["As", 0.625, 0.125, 0.1209], ["Sb", 0.875, 0.375, 0.1209], ["As", 0.625, 0.625, 0.1209], ["Sb", 0.875, 0.875, 0.1209], ["Ga", 0.0069, 0.0005, 0.0799], ["Ga", 0.2493, 0.2438, 0.079], ["Ga", 0.0061, 0.4964, 0.0786], ["Ga", 0.2422, 0.7533, 0.0796], ["Ga", 0.5001, 0.0079, 0.0787], ["Ga", 0.7479, 0.2449, 0.0817], ["Ga", 0.5111, 0.5002, 0.0819], ["Ga", 0.7425, 0.7498, 0.0801], ["As", 0.1321, 0.3723, 0.0388], ["Sb", 0.3564, 0.1091, 0.034], ["As", 0.1207, 0.8822, 0.0379], ["Sb", 0.3762, 0.6229, 0.041], ["As", 0.6365, 0.3779, 0.0452], ["Sb", 0.8769, 0.125, 0.0372], ["As", 0.6269, 0.8822, 0.0394], ["Sb", 0.8708, 0.6258, 0.0385], ["Ga", 0.023, 0.2415, 0.9982], ["Ga", 0.1611, 0.0009, 0.9811], ["Ga", 0.0301, 0.734, 0.9993], ["Ga", 0.2203, 0.5235, 0.9999], ["Ga", 0.5155, 0.2454, 0.0139], ["Ga", 0.724, 0.0193, 0.9975], ["Ga", 0.4912, 0.7708, 0.0037], ["Ga", 0.7141, 0.5168, 0.9994], ["Nb", 0.4606, 0.4798, 0.9545], ["O", 0.4515, 0.9576, 0.4499], ["O", 0.8669, 0.484, 0.4957], ["O", 0.1496, 0.372, 0.7935], ["O", 0.6941, 0.9232, 0.539], ["O", 0.4096, 0.0488, 0.8618], ["O", 0.4323, 0.5059, 0.8484], ["O", 0.2627, 0.8272, 0.7367], ["Nb", 0.3961, 0.2014, 0.874], ["O", 0.6436, 0.1319, 0.804], ["O", 0.4679, 0.7191, 0.8439], ["Y", 0.0186, 0.5961, 0.8559], ["O", 0.2358, 0.8223, 0.4459], ["Nb", 0.7013, 0.2187, 0.841], ["O", 0.1235, 0.6267, 0.9827], ["O", 0.9222, 0.5193, 0.9011], ["O", 0.3897, 0.8291, 0.8993], ["Nb", 0.5823, 0.4606, 0.8653], ["Nb", 0.2723, 0.4298, 0.817], ["Nb", 0.5597, 0.7816, 0.7169], ["O", 0.4408, 0.7162, 0.7672], ["O", 0.2749, 0.0202, 0.9463], ["O", 0.6412, 0.8387, 0.6768], ["O", 0.4436, 0.0114, 0.5763], ["Nb", 0.3978, 0.9254, 0.9436], ["Nb", 0.8492, 0.357, 0.6548], ["O", 0.569, 0.5615, 0.982], ["O", 0.8587, 0.968, 0.6724], ["O", 0.9142, 0.5068, 0.65], ["O", 0.3042, 0.4912, 0.9579], ["O", 0.2211, 0.0509, 0.4918], ["Nb", 0.0806, 0.0712, 0.4781], ["Nb", 0.3605, 0.8626, 0.4764], ["Nb", 0.2722, 0.7667, 0.7837], ["O", 0.1939, 0.5001, 0.8563], ["O", 0.0277, 0.9362, 0.7279], ["O", 0.9557, 0.2734, 0.901], ["O", 0.7075, 0.1146, 0.8801], ["O", 0.444, 0.6194, 0.9164], ["O", 0.4382, 0.906, 0.7058], ["O", 0.5292, 0.8146, 0.5811], ["O", 0.0148, 0.2207, 0.4809], ["O", 0.5902, 0.8698, 0.8763], ["Nb", 0.6007, 0.6548, 0.4711], ["Y", 0.0869, 0.1301, 0.8988], ["O", 0.3716, 0.8655, 0.9897], ["Nb", 0.5594, 0.7318, 0.9058], ["Y", 0.8087, 0.582, 0.7078], ["Nb", 0.8974, 0.65, 0.6184], ["O", 0.2904, 0.6268, 0.8109], ["O", 0.8313, 0.2826, 0.5231], ["O", 0.9935, 0.4199, 0.4404], ["O", 0.683, 0.972, 0.6171], ["Nb", 0.4722, 0.5969, 0.8007], ["O", 0.3947, 0.4729, 0.7808], ["Nb", 0.6046, 0.9865, 0.5733], ["Nb", 0.9053, 0.3387, 0.473], ["O", 0.0956, 0.6531, 0.4235], ["Nb", 0.123, 0.7217, 0.5579], ["O", 0.5207, 0.0168, 0.9407], ["O", 0.0972, 0.8739, 0.9525], ["O", 0.9528, 0.4363, 0.822], ["O", 0.5661, 0.5256, 0.4456], ["O", 0.2736, 0.7336, 0.5754], ["O", 0.4236, 0.6984, 0.6888], ["O", 0.3553, 0.8808, 0.526], ["Nb", 0.0798, 0.7923, 0.7255], ["Y", 0.3099, 0.6494, 0.8758], ["O", 0.0814, 0.1326, 0.9659], ["O", 0.7345, 0.3993, 0.8515], ["O", 0.3059, 0.8682, 0.8206], ["O", 0.4589, 0.735, 0.4763], ["O", 0.5328, 0.9424, 0.8075], ["Y", 0.9283, 0.0905, 0.7185], ["O", 0.3345, 0.2965, 0.8349], ["Nb", 0.3309, 0.8188, 0.6819], ["O", 0.0549, 0.8543, 0.5665], ["O", 0.9429, 0.3504, 0.9706], ["O", 0.1605, 0.958, 0.8833], ["Y", 0.7789, 0.9253, 0.8875], ["O", 0.14, 0.7217, 0.881], ["Nb", 0.3845, 0.8583, 0.5808], ["O", 0.7798, 0.5213, 0.9517], ["O", 0.6419, 0.6504, 0.7203], ["O", 0.2661, 0.2075, 0.8982], ["Y", 0.0334, 0.7929, 0.4656], ["Nb", 0.8412, 0.6552, 0.9248], ["Nb", 0.8608, 0.6043, 0.5274], ["O", 0.7418, 0.4092, 0.6843], ["O", 0.3452, 0.8685, 0.6323], ["O", 0.5291, 0.4189, 0.9104], ["O", 0.64, 0.8612, 0.7537], ["O", 0.8437, 0.2409, 0.8187], ["O", 0.507, 0.2056, 0.9121], ["O", 0.8903, 0.7473, 0.5071], ["Nb", 0.7725, 0.8713, 0.648], ["Y", 0.8866, 0.9076, 0.5471], ["O", 0.7233, 0.7647, 0.9199], ["O", 0.687, 0.625, 0.5114], ["O", 0.6457, 0.5989, 0.8847], ["O", 0.6246, 0.1236, 0.4241], ["O", 0.925, 0.7479, 0.8875], ["O", 0.9024, 0.8547, 0.4212], ["Nb", 0.0057, 0.2739, 0.8063], ["O", 0.0112, 0.5957, 0.5433], ["O", 0.917, 0.7216, 0.9608], ["O", 0.6201, 0.54, 0.8104], ["O", 0.7911, 0.2929, 0.4441], ["O", 0.7417, 0.0201, 0.9451], ["O", 0.5543, 0.2938, 0.8498], ["O", 0.6905, 0.7392, 0.4415], ["O", 0.7349, 0.2831, 0.9309], ["O", 0.0442, 0.6694, 0.6098], ["O", 0.8172, 0.7106, 0.6613], ["O", 0.1644, 0.7819, 0.6811], ["Nb", 0.4528, 0.8972, 0.8457], ["O", 0.6468, 0.1445, 0.5632], ["O", 0.9208, 0.2454, 0.68], ["O", 0.9521, 0.9771, 0.8979], ["O", 0.9924, 0.9556, 0.4991], ["O", 0.9639, 0.6912, 0.7201], ["O", 0.3733, 0.3784, 0.4209], ["O", 0.8841, 0.0858, 0.5667], ["O", 0.79, 0.0444, 0.7526], ["Nb", 0.6395, 0.1482, 0.9349], ["O", 0.0789, 0.0096, 0.4316], ["Nb", 0.7925, 0.2076, 0.5645], ["O", 0.4741, 0.3422, 0.9764], ["O", 0.536, 0.7857, 0.9531], ["Nb", 0.8061, 0.5006, 0.8099], ["Nb", 0.8729, 0.3718, 0.9272], ["O", 0.0725, 0.1862, 0.8399], ["O", 0.7747, 0.9319, 0.8248], ["O", 0.8116, 0.4932, 0.7608], ["O", 0.8562, 0.6349, 0.8247], ["O", 0.1163, 0.7438, 0.7783], ["O", 0.8152, 0.5886, 0.5787], ["O", 0.8495, 0.8111, 0.6031], ["Nb", 0.6946, 0.98, 0.7859], ["O", 0.6287, 0.1562, 0.9873], ["Nb", 0.0658, 0.8568, 0.903], ["O", 0.9998, 0.202, 0.7627], ["O", 0.1471, 0.7385, 0.5087], ["O", 0.8052, 0.2996, 0.6076]]}, "definitions": "The barrier for holes is the channel's valence edge less the insulator's, and that for electrons is the insulator's conduction edge less the channel's. By our own rule, the glass's valence edge passes over one filled level for every 20 anions, which in oxides usually puts it 0.2 to 0.7 eV under the highest, and with nitrogen can put it further. Its conduction edge passes over up to as many empty levels that are spread over fewer than ten atoms.", "run_times": ["r²SCAN and HSE06 on the channel's crystal in our DFT code (8 atoms): 91 s on 16 vCPUs (AMD EPYC).", "melt, quench and vibrations of the glass with PET-MAD, 6 runs (99 atoms): 2,454 to 2,585 s each on 4 vCPUs (AMD EPYC).", "r²SCAN relaxation of the glass in our DFT code, 6 runs (99 atoms): 217 to 1,347 s each on 16 vCPUs (AMD EPYC, Intel Xeon).", "levels of the glass in our DFT code, once with HSE06 and twice with dielectric-dependent PBE0, 6 runs (99 atoms): 314 to 1,065 s each on 16 vCPUs (AMD EPYC, Intel Xeon).", "melt and quench of the insulator on the channel with PET-MAD, 10 runs (232 atoms): 1,134 to 1,478 s each on 16 vCPUs (AMD EPYC).", "r²SCAN relaxation of the stack in our DFT code, 10 runs (232 atoms): 359 to 1,336 s each on 16 vCPUs (AMD EPYC, Intel Xeon)."]}